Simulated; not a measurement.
{"formula": "RbClO3", "space_group": "R3m", "property": "elastic stiffness", "method": {"name": "r²SCAN, from the stresses under strains of about 1% with the atoms relaxed, at 0 K", "program": "dft", "known_error": "In our tests of r²SCAN on semiconductors and insulators without moments, the bulk modulus was typically 6% from the measured one (167 crystals), and the shear modulus 4%, mostly too high (57)."}, "notes": ["The constants are the independent ones, in Voigt's notation, with x along a and y in the plane of a and b.", "The first three moduli are a polycrystal's, as Hill's means of Reuss's and Voigt's bounds, and they give the sound speeds and the Debye temperature. The hydrostatic bulk modulus is a single crystal's, in the limit of zero pressure. The minimum conductivity is Cahill's estimate of what vibrations alone would carry in the same solid fully disordered, at high temperature, and isn't the crystal's.", "An elastically stable crystal can still have unstable vibrations.", "The remaining notes are on the crystal's structure and ground state.", "The gap in r²SCAN is typically 20 to 30% too narrow, by our tests."], "caution": "The crystal's structure or ground state is in some doubt; see the notes after the results.", "values": {"bulk_modulus_GPa": 20.4, "shear_modulus_GPa": 11.5, "young_modulus_GPa": 29.1, "poisson_ratio": 0.26, "elastically_stable": true, "elastic_constants_GPa": {"C11": 41.6, "C12": 13.7, "C13": 14.8, "C33": 22.0, "C44": 13.2, "C14": -1.0}, "density_g_per_cm3": 3.24, "hydrostatic_bulk_modulus_GPa": 19.4, "bulk_modulus_bounds_GPa": [19.4, 21.3], "shear_modulus_bounds_GPa": [10.8, 12.2], "universal_anisotropy_index": 0.72, "bulk_over_shear_modulus": 1.77, "young_moduli_along_x_y_z_GPa": [31.1, 31.1, 14.1], "linear_compressibilities_along_x_y_z_per_TPa": [9.25, 9.25, 33.0], "longitudinal_sound_speed_km_per_s": 3.32, "transverse_sound_speed_km_per_s": 1.88, "mean_sound_speed_km_per_s": 2.1, "debye_temperature_K": 241, "minimum_lattice_thermal_conductivity_W_per_m_K": 0.59}, "measured": ["Measured: density 3.19 g/cm³ (given as specific gravity).", "Measured: density 3.19 g/cm³ (298 K)."], "structure": {"cell": {"a": 6.077, "c": 8.113}, "sites": [["Rb", "3a", 0, 0, 0], ["Cl", "3a", 0, 0, 0.4665], ["O", "9b", 0.1314, 0.8686, 0.3961]], "relaxed_in": "r²SCAN", "starting_structure": "a measured one from the Crystallography Open Database"}, "ground_state": {"method": "r²SCAN", "program": "dft", "energy_above_hull_meV_per_atom": 97, "magnetic_order": "none"}, "notes_on_the_results": {"notes": ["The remaining notes are on the crystal's structure and ground state.", "Learned potentials relaxed some other structures of this formula and put them higher, and DFT didn't calculate them, so one may still be lower."]}, "run_times": {"this_property": ["r²SCAN relaxation in a fixed cell for the elastic constants, 4 runs (5 atoms, 256 k-points, 5 steps): 23 to 26 s each on 4 vCPUs (AMD EPYC), summing to 99 s."]}}